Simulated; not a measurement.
{"formula": "Li2SnVBr6", "space_group": "R3", "property": "Bader charges", "method": {"name": "r²SCAN+U+rVV10 (U = 1 eV on V), with Bader's analysis of the density", "program": "our DFT code", "known_error": "In our tests on over 100 crystals, our DFT code's and VASP's mean charges of an element differed by 0.01 e in the median, and by about 0.3 e at most, in perchlorates, where our DFT code's match a calculation with all the electrons."}, "notes": ["A Bader charge is not an oxidation state: in a salt it's usually smaller, and in an alloy it also counts how the atoms share the space.", "Our own script averages the atoms' charges, and gives any maximum of the density on a bond between two like atoms of a non-metal or metalloid to those atoms.", "The values leave out spin–orbit coupling.", "The remaining notes are on the crystal's structure and ground state.", "In our tests on five chlorides and bromides, the gap in r²SCAN with a U was up to 1.5 eV too narrow.", "r²SCAN+U+rVV10 can choose the wrong magnetic order, or give one to a crystal that really has none."], "structure": {"cell": {"a": 6.876, "c": 18.978}, "sites": [["Li", "3a", 0, 0, 0], ["Li", "3a", 0, 0, 0.4902], ["Sn", "3a", 0, 0, 0.1879], ["V", "3a", 0, 0, 0.6797], ["Br", "9b", 0.0008, 0.3328, 0.7523], ["Br", "9b", 0.0145, 0.6305, 0.2596]], "relaxed_in": "r²SCAN+U+rVV10 (U = 1 eV on V)", "starting_structure": "a calculated one from the Alexandria database"}, "values": {"mean_charges_e": {"Li": 0.91, "Sn": 1.2, "V": 1.36, "Br": -0.73}, "mean_basin_volumes_Å3": {"Li": 3.9, "Sn": 23.3, "V": 12.6, "Br": 35.8}}, "ground_state": {"method": "r²SCAN+U+rVV10", "program": "our DFT code", "energy_above_hull_meV_per_atom": 50, "magnetic_order": "antiferromagnetic"}, "run_times": {"this_property": ["Our DFT code, r²SCAN+U+rVV10 single point with Bader charges (20 atoms, 98 k-points, spin-polarised): 75 s on 16 vCPUs (Intel Xeon)."]}}